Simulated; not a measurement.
{"formula": "ZrSiO4", "space_group": "I4_1/amd", "property": "refractive index and optical absorption", "method": {"name": "r²SCAN by independent particles, moved to HSE06's gap, without excitons, local fields, phonons or spin–orbit coupling", "program": "dft", "known_error": "In our tests on 54 crystals with direct gaps over 1.2 eV, it missed the refractive index measured below the gap by 3% on average, while Abbe numbers were about a quarter too high, and absorption near the edge was often only half the measured."}, "notes": ["The onsets share the error of HSE06's gap. In our tests on 19 crystals other than halides to which it gave over 6 eV, HSE06 missed the measured gap, mostly an edge of absorption, by 0.65 eV on average, and was usually too narrow.", "The remaining notes are on the crystal's structure and ground state.", "The gap in r²SCAN is typically 20 to 30% too narrow, by our tests."], "values": {"refractive_index_at_long_wavelengths": 1.89, "electronic_permittivity": 3.57, "refractive_index_at_589_nm": 1.91, "refractive_index_at_589_nm_by_polarisation": {"across c": 1.89, "along c": 1.95}, "birefringence_at_long_wavelengths": 0.058, "birefringence_at_589_nm": 0.059, "abbe_number": 51, "onset_of_direct_absorption_at_1_per_μm_eV": 6.77, "onset_above_band_gap_eV": 0.32, "onset_of_direct_absorption_at_10_per_μm_eV": 6.87, "direct_absorption_at_589_nm_per_μm": 0, "efficiency_of_an_ideal_solar_cell_0.5_μm_thick_by_direct_absorption_percent": 0.0}, "measured": ["The measured refractive index is 1.983, for visible light polarised along c (assessed by Fleischer et al., U.S. Geological Survey Bulletin 1627, 1984).", "The measured refractive index is 1.925, for visible light polarised in the basal plane (assessed by Fleischer et al., U.S. Geological Survey Bulletin 1627, 1984).", "An index that is measured with visible or near-infrared light lies above its long-wavelength limit, and the more so the nearer the light is to the gap.", "Measured: electronic permittivity 3.84 (zircon, at optical frequencies, approximate).", "Measured: refractive index 1.92 (zircon, visible light).", "Measured: refractive index 1.924 (zircon, at 589 nm, in the basal plane, synthetic).", "Measured: refractive index 1.984 (zircon, single crystal, at 589 nm, along c).", "Measured: refractive index 1.95 (zircon, average).", "Measured: refractive index 1.93 (zircon, at 589 nm, in the basal plane).", "Measured: refractive index 1.968 (zircon, single crystal, along c, typical value).", "Measured: refractive index 1.96 (zircon, at 589 nm, in the basal plane).", "Measured: refractive index 1.96 (zircon, single crystal, at 589 nm, along c, natural, 1.3 wt% HfO2).", "Measured: size of the birefringence 0.055 (zircon, single crystal, visible).", "Measured: size of the birefringence 0.058 (zircon, at 589 nm, normal (non-metamict) zircon)."], "structure": {"origin_choice": 2, "cell": {"a": 6.624, "c": 5.988}, "sites": [["Zr", "4a", 0, 0.75, 0.125], ["Si", "4b", 0, 0.25, 0.375], ["O", "16h", 0, 0.066, 0.1959]], "relaxed_in": "r²SCAN", "starting_structure": "a measured one from the Crystallography Open Database"}, "ground_state": {"method": "r²SCAN", "program": "dft", "energy_above_hull_meV_per_atom": 0, "magnetic_order": "none"}, "notes_on_the_results": {"notes": ["Every transition is moved up by 1.27 eV, which makes the least direct gap 6.73 eV, as in HSE06. The band gap in HSE06 is 6.45 eV, and without phonons nothing is absorbed between the two.", "The transition across r²SCAN's least direct gap, at Γ, is weak: its Kane energy 2|p|²/m is 0.03 eV, as a mean over polarisations (0.00 across c and 0.09 along c). The first transition at that point whose mean Kane energy is 1 eV or more lies 0.93 eV higher.", "The polarisations' onsets lie close together: their spread, from where one reaches 1 per μm to where all do, is 0.01 eV.", "Up to 14 eV, the mean ε₂, smoothed, has peaks of 3.4 at 7.2 eV, 6.4 at 9.3 eV, 4.8 at 10.3 eV and 3.7 at 11.8 eV."]}, "run_times": {"this_property": ["HSE06 single point with band energies (12 atoms, 45 k-points, bands at 3 k-points): 92 s on 16 vCPUs (Intel Xeon).", "r²SCAN single point with independent-particle optics, 2 runs (12 atoms, 5×5×5 k-mesh): 7 s (1 k-point for the optics, 31 empty bands) and 40 s (42 empty bands) on 4 vCPUs (Intel Xeon).", "Together these used 28 vCPU-minutes."]}}